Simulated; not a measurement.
{"film": "amorphous In–Zn oxide (In:Zn = 1:2)", "defect": "one added H", "method": "Plane-wave PAW DFT in VASP 6.6.1, with the potentials In_d, Ga_d_GW, Zn, O and H, at 450 eV, in a periodic amorphous cell of about 72 metal atoms, made self-consistent at the one k-point (¼, ¼, ¼). Each run begins with a rough one in PBEsol, which in a charged cell gives a BRMIX warning, as it starts from neutral atoms. Every run is a single point at a structure that r²SCAN relaxed in our DFT code, in a cell that a learned potential had quenched. A defect's structure is a minimum from a search about one site. It needn't be the lowest there, nor its charge the stable one. The cell has one defect for about 100 O, and a uniform background cancels any charge. Its O are matched to the perfect film's by the least movement, which also names any vacant site, and a distance from the defect is from the nearest of that site and its H. r²SCAN and LAK are meta-GGAs, and HSE06 is a screened hybrid. A shift is a core electron's binding energy, as XPS sees it, less its element's mean in the perfect cell. An initial-state shift has no hole, and is that of the depth of r²SCAN's 1s level, for the metals too. A shift with the hole comes from the cost in total energy of taking an electron from one atom's O 1s, In 3d, Ga 2p or Zn 2p shell and out of the cell, while the valence electrons relax, without spin, and the atoms and the other core electrons are held. That cost less the 1s level's depth is set against its mean over eight O, or two atoms of that metal, drawn at random from the perfect cell, and the difference is added to the initial-state shift. A defect's cell is aligned with the perfect one on the levels of the half of the atoms that lie furthest from the defect. The atoms described are any hydroxyl's O, the nearest metal to any H on metal and, where electrons are trapped, the nearby metal or pair of metals whose spheres gain most s electrons in r²SCAN. Beside an H, those must also match the metals that hold the electrons in our DFT code. If that leaves no O or no metal, the most changed one is added, which is that within 4 Å whose 1s level the defect moves most, up or down. In, Ga and Zn count as bonded to O within 2.65, 2.35 and 2.5 Å, and to H within 2.45, 2.2 and 2.25, and H to O within 1.3.", "film's_making": "The film is modelled by 7 cubic, periodic and stoichiometric cells of 156 atoms, with no surface and no hydrogen of their own. A learned potential cooled each from a melt, at 10 K/ps from 1,900 to 700 K, at no pressure. 1 more of this film's cells was dropped for beginning to crystallise. r²SCAN relaxed the cells to zero pressure, though a cube keeps a shear stress of about 1 GPa, and aged them: it put a vacancy (neutral, and +2) or a proton at each O, or a hydride beside each metal atom, relaxed, undid that and relaxed again, and kept any form that was over 0.04 eV lower with no O–O or metal–metal bond. A wider search can still find lower ones. A sputtered or ALD film isn't made so, and its structure may differ.", "known_errors": "An initial-state shift can have the wrong sign beside a defect: in our first 450 or so defects, r²SCAN's hole added 0.4 to 1.0 eV at a hydroxyl, and took 0.3 to 1.0 eV from a metal with trapped electrons, 0.2 ± 0.1 from a hydride's metal and 0.1 ± 0.2 from an O beside a vacancy. Beside a charged defect that was alone, with no free carriers, the shifts would be roughly 0.2 eV higher for each positive charge and lower for each negative one, which can be 100% of them, and that isn't added. The few drawn atoms leave the zero of the shifts with a hole unsure by about 0.04 eV, or 8% of a shift of 0.5 eV. In five defects' cells, a cutoff of 600 eV or four k-points moved r²SCAN's shifts by at most 0.01 eV, or 2% of their mean size. Between gases, such shifts were within about 5% of those of PySCF with all electrons, though each metal had only two or three gases. No larger cell was tried, and no second code has repeated a film.", "lab_check": "Against hydroxyls' measured O 1s shifts in eight crystalline hydroxides and oxyhydroxides, r²SCAN's were 14% (0.16 eV) off on average, mostly too small, which passes our bar of 25%. LAK's and HSE06's were 12% off. In amorphous InGaZnO₄, ZnGa₂O₄ and ZnAl₂O₄, seven separations of O 1s from a metal's line, less the same in that metal's own oxide, were 92% (0.23 eV) off in r²SCAN, which misses that bar, though the sources themselves scatter by 0.1 to 0.3 eV. The shifts of metal–metal bonds in GaSe and InSe had the right sign and were 33% too small, but are too few for a test. No shift at a vacancy or a hydride was checked.", "series": "XPS shifts: added H atoms in amorphous In–Zn oxide (In:Zn = 1:2)", "cell": {"name": "cell 5, site 81", "atoms_with_no_defect": "In24 Zn48 O84", "side_Å": 12.48, "film's_density_g/cm³": 6.17}, "charge": "−1", "hydrogen_is": "a hydroxyl", "atoms_within_4_Å_of_the_defect_or_described_below,_by_their_numbers_in_this_cell,_xyz_in_Å": "H 156: 0.00 0.00 0.00; O 88: -0.61 0.62 -0.44; In 23: 1.56 -1.68 -0.77; Zn 31: -0.49 2.32 0.62; Zn 57: -0.15 0.38 -2.49; In 19: -2.47 -0.56 -0.63; O 85: -1.62 -2.47 -0.42; O 76: 1.41 2.81 0.38; O 142: -0.23 -1.85 2.60; O 92: -0.97 1.88 2.41; O 81: -2.99 -0.46 1.52; O 97: -1.86 -0.61 -2.77; Zn 42: 1.64 2.62 -1.50; O 77: 3.20 -1.22 0.51; O 140: 1.85 0.66 2.92; In 6: -0.04 0.24 3.57; O 117: 0.09 2.42 -2.66; In 1: -0.63 -3.55 1.12; Zn 47: 2.53 2.12 1.87; O 135: 3.04 1.26 -1.93; O 151: -3.32 1.28 -1.49; O 84: 1.24 -3.77 0.00; O 147: -1.37 3.72 -0.46; O 152: 1.15 -0.38 -3.81", "about_this_form": ["A wider search in r²SCAN has since found a lower form at this site and charge.", "In r²SCAN this form's highest filled level lies over the conduction edge or within 0.3 eV of it, so in a larger cell the band may take its electrons.", "Its H is bonded as at charge +1, and metals nearby trap the two further electrons. Except in Ga-rich films with no In, such forms nearly always lie over their site's form at +1 in HSE06, even with the Fermi level at the conduction edge."], "atoms": [{"line": "O 1s of atom 88", "is": "a hydroxyl's O", "neighbours_(and_how_many_O_each_metal_has)": "Zn at 2.01 Å (4 O), Zn at 2.11 Å (4 O), In at 2.21 Å (6 O); H at 0.975 Å", "from_the_defect_Å": 0.98, "in_the_perfect_film": "Zn at 2.04 Å (4 O), Zn at 2.05 Å (4 O), In at 2.13 Å (4 O), In at 2.28 Å (6 O)", "moved_from_there_Å": 0.55, "initial-state_shift_in_r²SCAN_eV": 1.21, "of_which_the_change_from_the_perfect_film_eV": 0.47, "shift_with_the_hole_eV": {"r²SCAN": 1.72, "LAK": 1.79, "HSE06": 1.73}}, {"line": "In 3d of atom 23", "is": "a metal with a share of the trapped electrons", "neighbours": "O at 2.13, 2.25 and 2.27 Å; nearest metal Zn at 3.07 Å", "from_the_defect_Å": 2.42, "in_the_perfect_film": "O at 2.05, 2.12, 2.13 and 2.23 Å; nearest metal In at 3.22 Å", "moved_from_there_Å": 1.68, "s_electrons_gained_in_r²SCAN": 0.29, "initial-state_shift_in_r²SCAN_eV": 0.26, "of_which_the_change_from_the_perfect_film_eV": -0.54, "shift_with_the_hole_eV": {"r²SCAN": -0.39, "LAK": -0.42, "HSE06": -0.44}}], "other_atoms_within_4_Å": {"columns": "the atom (and its neighbours), its distance from the defect in Å, its initial-state shift in r²SCAN, and the change in that from the perfect film, in eV", "rows": ["Zn 31 (4 O) 2.45 0.04 -0.10", "Zn 57 (4 O) 2.53 0.57 0.20", "In 19 (6 O) 2.61 -0.33 -0.02", "O 85 (In3) 2.99 -0.43 0.11", "O 76 (Zn4) 3.16 0.28 0.08", "O 142 (In3Zn) 3.20 -0.07 -0.55", "O 92 (In2Zn2) 3.20 -0.20 -0.12", "O 81 (In4) 3.38 -0.14 -0.09", "O 97 (In2Zn2) 3.40 0.04 0.00", "Zn 42 (4 O) 3.44 -0.08 0.05", "O 77 (In2Zn2) 3.46 -0.23 -0.24", "O 140 (In3Zn) 3.52 -0.39 -0.58", "In 6 (6 O, was 5 O) 3.58 -0.11 -0.27", "O 117 (Zn4) 3.60 0.36 -0.03", "In 1 (6 O) 3.78 0.12 0.32", "Zn 47 (4 O) 3.79 -0.22 -0.22", "O 135 (Zn4) 3.81 0.26 0.03", "O 151 (In3Zn) 3.86 -0.23 -0.05", "O 84 (In3Zn, was In2Zn) 3.97 0.50 0.29", "O 147 (InZn3) 4.00 0.54 0.08", "O 152 (Zn4) 4.00 0.56 -0.03"]}, "initial-state_shifts_in_r²SCAN_of_the_cell's_83_O_other_than_a_hydroxyl's": {"mean_change_from_the_perfect_film_of_the_14_within_4_Å_eV": -0.08, "greatest_eV": {"here": 0.56, "at_the_same_sites_in_the_perfect_film": 0.66}, "number_over_+0.8_eV": {"here": 0, "at_the_same_sites_in_the_perfect_film": 0}}, "rough_addition_to_the_shifts_beside_the_defect_if_it_were_alone,_with_no_background_or_free_carriers,_as_a_point_charge_in_the_film's_calculated_static_permittivity_eV": -0.19, "mean_seconds_for_one_hole_on_16_vCPUs,_with_the_last_two_starting_from_r²SCAN's_orbitals": {"the start in PBEsol": 208, "r²SCAN": 388, "LAK": 474, "HSE06": 2234}, "run_times": ["r²SCAN ground state, with core levels and field gradients, in VASP, 2 runs (156 to 157 atoms): 573 to 705 s each on 16 vCPUs (AMD EPYC).", "single points with a core hole in r²SCAN, then LAK, then HSE06, in VASP, 2 runs (157 atoms): 3,062 to 3,550 s each on 16 vCPUs (AMD EPYC).", "LAK ground state, with core levels and field gradients, in VASP (157 atoms): 452 s on 16 vCPUs (AMD EPYC).", "HSE06 ground state, with core levels and field gradients, in VASP (157 atoms): 2,216 s on 16 vCPUs (Intel Xeon)."]}